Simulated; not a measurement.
{"capacitor": "A film of polar (Pca2₁) Hf₀.₅Zr₀.₅O₂ (001), 6 cation planes thick, at the polar bulk's lattice, between Mo(110) electrodes", "model": "It's a periodic stack at 0 K, which starts as one domain with abrupt, coherent interfaces, though the search may move their outermost anions. One slab of the electrode joins the film's top to the next image's bottom, which shorts the capacitor. The cell's area is 79.2 Å², each plane has 6 of the film's cations, and the electrodes are strained onto it. The alloy is one ordered arrangement, with the same composition in every layer, so its gap can differ from a random alloy's. Unless a change is named, the film starts stoichiometric, with each face ending in half of a plane of O, one for each outermost cation. Polarisation is counted from the cubic fluorite's, with every O kept between its two planes of cations.", "method": "Plane-wave PAW DFT in VASP 6.6.1 at 520 eV, with 2 irreducible k-points, Gaussian smearing of 0.15 eV and no spin. For each face the learned potential PET-MAD proposed structures, from a basin-hopping search of the registry and the outermost atoms' places, at one orientation of the electrode. Where it found several low ones, they were ranked by three DFT steps each, in a film of 6 cation planes whose middle was held as in the bulk. The whole stack's atoms and its third cell vector were then relaxed in r²SCAN+rVV10, with PET-MAD proposing the steps. Every other method is a single point on that structure. A barrier is the distance from the Fermi level to the film's band edge, extrapolated to its outermost cations along the straight line of the electrostatic potential at its middle's atoms, whose slope is the field. In a polar (001) fluorite that line is fitted with a tail from each face, which falls to 31% a plane, so its field is the one that the middle would have without the faces' distortions. r²SCAN+rVV10's edges are those of a crystal that repeats the film's middle, on a Γ-centred mesh and without spin–orbit coupling. Each other method's edges are those, moved by its difference from r²SCAN+rVV10 in the bulk. r²SCAN+rVV10, PBEsol, LDA and RPBE, whose gaps are too small, are each self-consistent in the whole stack. The values with HSE06's edges keep r²SCAN+rVV10's potential and Fermi level in the stack. The polarisation is the Berry phase of the crystal that repeats the middle, and the displacement field adds the electrons' response to the film's field, by PBEsol's optical permittivity. A layer's offset is null where it lacks a fifth or more of the bulk's anions. A contact is a pair within 1.2 times the sum of its covalent radii, and isn't a bond where anions lie between two metals.", "known_errors": "These ideal interfaces miss our marks against measured ones, which are rough, oxidised and full of defects. Our 52 barriers with HSE06's edges are a mean of 0.6 eV (28%) off, counting three that we couldn't calculate as wholly wrong, and their changes between electrodes 0.47 eV (94%), with 71% of signs right. In GaN the Fermi level always came out too near the valence band, by up to 1.2 eV. In our own tests, HSE06 in the whole stack differed from its edges alone by a mean of 0.15 eV, and by up to 0.7 (25%). An electrode twice as thick moved two stacks' barriers by up to 0.07 eV (3%), and Quantum ESPRESSO matched VASP's PBEsol barriers to a mean of 0.01 eV (under 1%). The barriers' changes on switching also miss our mark. Eight are a mean of 0.7 eV (130%) from measured ones, which is worse than guessing no change. SrRuO₃'s screening length on BaTiO₃ is 2.1 and 3.4 times two measured ones. An electrode twice as thick moved two stacks' changes by 0.05 eV (14 and 10%). Faces of nearly the same energy can have very different barriers, and the search can miss a lower one. Between HfO₂, Hf₀.₅Zr₀.₅O₂ and ZrO₂ on one electrode, beyond the usual shift between those films, 30% of the barriers differed by over 0.25 eV (14% of their mean), and the worst by 2.5 eV, which can reverse the change on switching. So such a difference may come from the face that was found, and not from the film or electrode.", "numerical_checks": "The relaxation took 6 DFT points, and left a largest force of 0.029 eV/Å. A single point with spin ended with no moment over 0.05 µB.", "doubts": ["Some of these results are doubtful; see the notes after them."], "the_film's_bulk": {"lattice": "stress-free", "atoms_in_its_cell": 12, "that_cell's_r²SCAN+rVV10_edges_A": [5.245, 5.035, 5.057], "angles_deg": [90.0, 90.0, 90.0], "gaps_eV": {"r²SCAN+rVV10": 4.59, "PBEsol": 4.03, "LDA": 3.97, "RPBE": 4.14, "TASK": 5.33, "HSE06": 5.75}, "the_polar_phase's_r²SCAN+rVV10_polarisation_across_the_film_uC_per_cm2": 54.7, "its_PBEsol_optical_permittivity": 5.22}, "the_electrodes": {"crystal": "bcc Mo", "face": "Mo(110)", "r²SCAN+rVV10_bulk_a_b_c_A": [3.14, 3.14, 3.14], "principal_strains_to_fit_the_film_percent": [2.6, 0.7], "atomic_planes": 5, "atoms_in_its_first_plane": {"Mo": 11}}, "polarised_upwards": {"outcome": "It stays polar, with 96% of the bulk's polarisation across its middle.", "between_the_outermost_cation_planes_A": 12.58, "r²SCAN+rVV10_in_the_middle": {"upward_polarisation_of_its_structure_at_no_field_uC_per_cm2": 52.6, "strain_across_the_film_percent": -0.1}, "r²SCAN+rVV10_cation_planes_from_the_bottom": {"height_A": [0.0, 2.5, 5.04, 7.57, 10.09, 12.58], "cations'_offset_above_their_layer's_anions_A": [null, 0.27, 0.28, 0.29, 0.28, null], "that_offset_in_the_bulk_A": [0.29, 0.29, 0.29, 0.29, 0.29, 0.29], "states_at_the_Fermi_level_per_eV_and_cation": [0.098, 0.0058, 0.00037, 0.0007, 0.0085, 0.17], "cations'_mean_Bader_charge_e": [2.45, 2.67, 2.67, 2.67, 2.66, 2.27]}, "r²SCAN+rVV10_interfaces": {"bottom": {"outermost_cations_to_the_electrode's_first_plane_A": 2.78, "that_plane's_buckling_A": 0.27, "outermost_non-metals'_heights_beyond_those_cations_A": {"O": [1.13, 1.18, 1.21, 1.34, 1.34, 1.47]}, "contacts_from_the_film_to_the_electrode": [{"pair": "O–Mo", "per_nm2": 18.9, "shortest_and_mean_A": [2.07, 2.19]}, {"pair": "Hf–Mo", "per_nm2": 12.6, "shortest_and_mean_A": [2.93, 3.41]}, {"pair": "Zr–Mo", "per_nm2": 13.9, "shortest_and_mean_A": [2.93, 3.41]}], "Bader_charge_of_the_electrode's_nearer_half_e_per_nm2": 3.03, "outermost_non-metals'_mean_Bader_charges_e": {"O": -1.24}, "search": "PET-MAD relaxed 192 structures, and DFT tried 4. In J/m² over the chosen one they had 0.00, 0.04, 0.14, 0.15 in r²SCAN+rVV10, roughly, and 0.00, 0.05, 0.10, 0.11 on PET-MAD."}, "top": {"outermost_cations_to_the_electrode's_first_plane_A": 2.57, "that_plane's_buckling_A": 0.3, "outermost_non-metals'_heights_beyond_those_cations_A": {"O": [0.27, 0.36, 0.49, 0.85, 0.85, 1.09]}, "contacts_from_the_film_to_the_electrode": [{"pair": "O–Mo", "per_nm2": 11.4, "shortest_and_mean_A": [2.11, 2.17]}, {"pair": "Hf–Mo", "per_nm2": 13.9, "shortest_and_mean_A": [2.79, 3.28]}, {"pair": "Zr–Mo", "per_nm2": 13.9, "shortest_and_mean_A": [2.8, 3.18]}], "the_film_is_reconstructed_here": "Its atoms under the outermost cations lie up to 0.8 Å from the bulk's sites.", "Bader_charge_of_the_electrode's_nearer_half_e_per_nm2": 0.38, "outermost_non-metals'_mean_Bader_charges_e": {"O": -1.26}, "search": "PET-MAD relaxed 192 structures, and DFT tried 4. In J/m² over the chosen one they had 0.17, 0.00, 0.04, 0.03 in r²SCAN+rVV10, roughly, and -0.03, 0.00, 0.01, 0.01 on PET-MAD."}}, "r²SCAN+rVV10_structure": {"formula": "O72Hf18Zr18Mo55", "cell_A": [[5.245, 0.0, 0.0], [0.005, 15.105, 0.0], [1.452, 2.636, 26.604]], "only_these_atoms_are_printed": "those from 0.7 Å inside the outermost cations' planes to 3.7 Å outside", "atoms_x_y_z_A": "Mo 3.42 13.15 -2.93; Mo 0.68 14.68 -2.92; Mo 2.12 6.34 -2.89; Mo 3.89 10.60 -2.85; Mo 4.93 5.02 -2.84; Mo 2.44 3.52 -2.74; Mo 0.98 11.87 -2.72; Mo 1.55 9.31 -2.71; Mo 3.00 0.80 -2.70; Mo 5.20 2.12 -2.67; Mo 4.39 7.65 -2.66; O 1.35 4.97 -1.47; O 4.15 3.70 -1.34; O 3.39 9.18 -1.34; O 0.71 13.45 -1.21; O 3.31 14.31 -1.18; O 0.64 8.34 -1.13; Hf 5.06 14.99 -0.05; Zr 2.44 7.65 -0.03; Zr 2.43 12.71 -0.03; Hf 5.07 10.00 0.00; Zr 2.58 2.53 0.02; Hf 5.12 5.00 0.09; O 0.79 1.59 0.62; O 3.41 5.99 0.68; Hf 0.21 12.58 12.35; Zr 2.70 0.05 12.52; Hf 0.11 2.62 12.58; Hf 0.06 7.65 12.65; Zr 2.75 4.78 12.68; Zr 2.77 9.90 12.68; O 2.03 1.94 12.85; O 4.60 0.80 12.94; O 4.09 6.17 13.07; O 1.67 11.45 13.42; O 1.46 6.32 13.43; O 1.16 14.02 13.67; Mo 2.02 2.26 14.99; Mo 4.73 0.82 15.04; Mo 0.69 10.30 15.06; Mo 1.30 7.67 15.15; Mo 1.42 4.92 15.15; Mo 3.03 11.79 15.15; Mo 4.34 3.55 15.17; Mo 3.68 9.00 15.17; Mo 4.01 6.29 15.18; Mo 2.43 14.53 15.29; Mo 0.02 13.13 15.29"}}, "notes_on_the_results": {"doubts": ["The film is too thin to have a bulk-like middle, so no barrier or field is given, and its polarisation is rough."]}, "run_times": ["r²SCAN+rVV10 relaxation of the film's bulk crystal in VASP (12 atoms): 974 s on 32 vCPUs (AMD EPYC).", "r²SCAN+rVV10, PBEsol, LDA, RPBE, TASK band edges of the film's bulk crystal in VASP (12 atoms): 110 s on 32 vCPUs (AMD EPYC).", "HSE06 band edges of the film's bulk crystal in VASP (12 atoms): 2,856 s on 32 vCPUs (AMD EPYC).", "r²SCAN+rVV10 Berry phases and PBEsol optical permittivity of the film's bulk crystal in VASP (12 atoms): 1,084 s on 32 vCPUs (AMD EPYC).", "r²SCAN+rVV10 relaxation of an electrode's bulk crystal in VASP (2 atoms): 164 s on 16 vCPUs (AMD EPYC).", "search for an interface's structure with the learned potential PET-MAD, 2 runs (127 atoms): 973 to 1,125 s each on 32 vCPUs (AMD EPYC).", "first relaxation of a capacitor with the learned potential PET-MAD, 7 runs (163 atoms): 22 to 30 s each on 8 vCPUs (AMD EPYC).", "r²SCAN+rVV10 relaxation of a capacitor in VASP, with steps from PET-MAD, 8 runs (163 atoms): 1,521 to 3,832 s each on 32 vCPUs (AMD EPYC, Intel Xeon).", "r²SCAN+rVV10 single point of a capacitor in VASP, with Bader charges by critic2 (163 atoms): 816 s on 32 vCPUs (Intel Xeon).", "PBEsol, LDA, RPBE single points of a capacitor in VASP (163 atoms): 1,126 s on 32 vCPUs (AMD EPYC).", "PBEsol single point of a capacitor in VASP (163 atoms): 972 s on 32 vCPUs (AMD EPYC).", "r²SCAN+rVV10 single point of a capacitor with spin in VASP (163 atoms): 2,681 s on 32 vCPUs (AMD EPYC).", "TASK single point of a capacitor in VASP (163 atoms): 1,259 s on 32 vCPUs (AMD EPYC).", "r²SCAN+rVV10 band edges and Berry phase of a crystal that repeats the film's middle in VASP (12 atoms): 105 s on 32 vCPUs (AMD EPYC)."]}